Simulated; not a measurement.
{"series": "Ions by the loss of F from CF2Brₙ, in the gas", "what_changes": "the number of Br ligands, n", "about": "These values are gathered from the members' own records, and the series may have further members that aren't given here. A pair of members is compared in the methods that have both. The methods disagree on it if two put it in opposite orders, each by more than any stated margin, and it's otherwise too close to tell if one is within that margin. Signs are counted likewise. A percentage is null where the mean size is within the margin. Agreement between methods doesn't show that they're right.", "quantities": [{"quantity": "the threshold at 0 K of dissociative attachment, with the electron on what is lost, in eV", "methods_and_checks": ["A threshold is the least energy that an electron has to bring for the parts at rest, with no barrier or resonance calculated, and a negative one means that the step gives out energy. Single points in PySCF, in a triple-zeta basis with diffuse functions (quadruple zeta for CCSD(T)), on ωB97X-D3(BJ) structures, with a shared spin–orbit shift and, unless the value is vertical, zero-point energy. A member may never have been made. Each ion has the lowest form that any start reached. Other isomers weren't searched for, and may lie lower. Thresholds of attachment aren't checked against measurements."], "members": [{"member": "e⁻ + CF2 → CF + F⁻", "ωB97M-V": 2.04, "PBE0-D3(BJ)": 2.02, "r²SCAN-D4": 1.99, "B2GP-PLYP-D3(BJ)": 1.84, "CCSD(T)": 1.94}, {"member": "e⁻ + CF2Br → CFBr + F⁻", "ωB97M-V": 0.65, "PBE0-D3(BJ)": 0.99, "r²SCAN-D4": 0.98, "B2GP-PLYP-D3(BJ)": 0.7, "CCSD(T)": 0.59}, {"member": "e⁻ + CF2Br2 → CFBr2 + F⁻", "ωB97M-V": 1.56, "PBE0-D3(BJ)": 1.47, "r²SCAN-D4": 1.42, "B2GP-PLYP-D3(BJ)": 1.37, "CCSD(T)": 1.48}], "agreement": {"margin": 0.05, "all methods": {"on_each_member's_sign": {"agree": 3, "disagree": 0}, "on_each_pair's_order": {"agree": 3, "disagree": 0}}, "PBE0-D3(BJ) against ωB97M-V": {"on_each_member's_sign": {"agree": 3, "disagree": 0}, "on_each_pair's_order": {"agree": 3, "disagree": 0}, "mean_difference": 0.0767, "mean_absolute_difference_as_percent_of_the_mean_size": 10.6, "mean_absolute_difference_in_changes_between_members_as_percent_of_their_mean_size": 30.9}, "r²SCAN-D4 against ωB97M-V": {"on_each_member's_sign": {"agree": 3, "disagree": 0}, "on_each_pair's_order": {"agree": 3, "disagree": 0}, "mean_difference": 0.0467, "mean_absolute_difference_as_percent_of_the_mean_size": 12.2, "mean_absolute_difference_in_changes_between_members_as_percent_of_their_mean_size": 33.8}, "B2GP-PLYP-D3(BJ) against ωB97M-V": {"on_each_member's_sign": {"agree": 3, "disagree": 0}, "on_each_pair's_order": {"agree": 3, "disagree": 0}, "mean_difference": -0.113, "mean_absolute_difference_as_percent_of_the_mean_size": 10.4, "mean_absolute_difference_in_changes_between_members_as_percent_of_their_mean_size": 18.0}, "CCSD(T) against ωB97M-V": {"on_each_member's_sign": {"agree": 3, "disagree": 0}, "on_each_pair's_order": {"agree": 3, "disagree": 0}, "mean_difference": -0.08, "mean_absolute_difference_as_percent_of_the_mean_size": 5.6, "mean_absolute_difference_in_changes_between_members_as_percent_of_their_mean_size": 2.9}}}, {"quantity": "the threshold at 0 K of dissociative ionisation, in eV", "methods_and_checks": ["A threshold is the least energy that an electron has to bring for the parts at rest, with no barrier or resonance calculated, and a negative one means that the step gives out energy. Single points in PySCF, in a triple-zeta basis with diffuse functions (quadruple zeta for CCSD(T)), on ωB97X-D3(BJ) structures, with a shared spin–orbit shift and, unless the value is vertical, zero-point energy. A member may never have been made. Each ion has the lowest form that any start reached. Other isomers weren't searched for, and may lie lower. The check that follows covers only the members that are marked as within it. On 16 measured thresholds of dissociative ionisation (of halomethanes, three hydrides and three carbonyls), ωB97M-V is off by a mean of 0.25 eV (2.1%), which passes the limit of 3% that was set beforehand, as do its trends."], "members": [{"member": "e⁻ + CF2 → CF⁺ + F + 2 e⁻", "note": "It's within the check.", "ωB97M-V": 14.47, "PBE0-D3(BJ)": 14.63, "r²SCAN-D4": 14.73, "B2GP-PLYP-D3(BJ)": 14.43, "CCSD(T)": 14.35}, {"member": "e⁻ + CF2Br → CFBr⁺ + F + 2 e⁻", "ωB97M-V": 13.83, "PBE0-D3(BJ)": 13.85, "r²SCAN-D4": 13.86, "B2GP-PLYP-D3(BJ)": 13.76, "CCSD(T)": 13.8}, {"member": "e⁻ + CF2Br2 → CFBr2⁺ + F + 2 e⁻", "note": "It's within the check.", "ωB97M-V": 12.83, "PBE0-D3(BJ)": 12.72, "r²SCAN-D4": 12.74, "B2GP-PLYP-D3(BJ)": 12.69, "CCSD(T)": 12.84}], "agreement": {"margin": 0.05, "all methods": {"on_each_member's_sign": {"agree": 3, "disagree": 0}, "on_each_pair's_order": {"agree": 3, "disagree": 0}}, "PBE0-D3(BJ) against ωB97M-V": {"on_each_member's_sign": {"agree": 3, "disagree": 0}, "on_each_pair's_order": {"agree": 3, "disagree": 0}, "mean_difference": 0.0233, "mean_absolute_difference_as_percent_of_the_mean_size": 0.7, "mean_absolute_difference_in_changes_between_members_as_percent_of_their_mean_size": 16.5}, "r²SCAN-D4 against ωB97M-V": {"on_each_member's_sign": {"agree": 3, "disagree": 0}, "on_each_pair's_order": {"agree": 3, "disagree": 0}, "mean_difference": 0.0667, "mean_absolute_difference_as_percent_of_the_mean_size": 0.9, "mean_absolute_difference_in_changes_between_members_as_percent_of_their_mean_size": 21.3}, "B2GP-PLYP-D3(BJ) against ωB97M-V": {"on_each_member's_sign": {"agree": 3, "disagree": 0}, "on_each_pair's_order": {"agree": 3, "disagree": 0}, "mean_difference": -0.0833, "mean_absolute_difference_as_percent_of_the_mean_size": 0.6, "mean_absolute_difference_in_changes_between_members_as_percent_of_their_mean_size": 6.1}, "CCSD(T) against ωB97M-V": {"on_each_member's_sign": {"agree": 3, "disagree": 0}, "on_each_pair's_order": {"agree": 3, "disagree": 0}, "mean_difference": -0.0467, "mean_absolute_difference_as_percent_of_the_mean_size": 0.4, "mean_absolute_difference_in_changes_between_members_as_percent_of_their_mean_size": 7.9}}}, {"quantity": "the threshold at 0 K of dissociative attachment, with the electron on what remains, in eV", "methods_and_checks": ["A threshold is the least energy that an electron has to bring for the parts at rest, with no barrier or resonance calculated, and a negative one means that the step gives out energy. Single points in PySCF, in a triple-zeta basis with diffuse functions (quadruple zeta for CCSD(T)), on ωB97X-D3(BJ) structures, with a shared spin–orbit shift and, unless the value is vertical, zero-point energy. A member may never have been made. Each ion has the lowest form that any start reached. Other isomers weren't searched for, and may lie lower. Thresholds of attachment aren't checked against measurements."], "members": [{"member": "e⁻ + CF2 → CF⁻ + F", "ωB97M-V": 4.92, "PBE0-D3(BJ)": 4.66, "r²SCAN-D4": 4.58, "B2GP-PLYP-D3(BJ)": 4.75, "CCSD(T)": 4.86}, {"member": "e⁻ + CF2Br → CFBr⁻ + F", "ωB97M-V": 2.73, "PBE0-D3(BJ)": 2.8, "r²SCAN-D4": 2.78, "B2GP-PLYP-D3(BJ)": 2.7, "CCSD(T)": 2.67}, {"member": "e⁻ + CF2Br2 → CFBr2⁻ + F", "ωB97M-V": 2.56, "PBE0-D3(BJ)": 2.52, "r²SCAN-D4": 2.43, "B2GP-PLYP-D3(BJ)": 2.46, "CCSD(T)": 2.45}], "agreement": {"margin": 0.05, "all methods": {"on_each_member's_sign": {"agree": 3, "disagree": 0}, "on_each_pair's_order": {"agree": 3, "disagree": 0}}, "PBE0-D3(BJ) against ωB97M-V": {"on_each_member's_sign": {"agree": 3, "disagree": 0}, "on_each_pair's_order": {"agree": 3, "disagree": 0}, "mean_difference": -0.0767, "mean_absolute_difference_as_percent_of_the_mean_size": 3.6, "mean_absolute_difference_in_changes_between_members_as_percent_of_their_mean_size": 14.0}, "r²SCAN-D4 against ωB97M-V": {"on_each_member's_sign": {"agree": 3, "disagree": 0}, "on_each_pair's_order": {"agree": 3, "disagree": 0}, "mean_difference": -0.14, "mean_absolute_difference_as_percent_of_the_mean_size": 5.1, "mean_absolute_difference_in_changes_between_members_as_percent_of_their_mean_size": 16.5}, "B2GP-PLYP-D3(BJ) against ωB97M-V": {"on_each_member's_sign": {"agree": 3, "disagree": 0}, "on_each_pair's_order": {"agree": 3, "disagree": 0}, "mean_difference": -0.1, "mean_absolute_difference_as_percent_of_the_mean_size": 2.9, "mean_absolute_difference_in_changes_between_members_as_percent_of_their_mean_size": 5.9}, "CCSD(T) against ωB97M-V": {"on_each_member's_sign": {"agree": 3, "disagree": 0}, "on_each_pair's_order": {"agree": 3, "disagree": 0}, "mean_difference": -0.0767, "mean_absolute_difference_as_percent_of_the_mean_size": 2.3, "mean_absolute_difference_in_changes_between_members_as_percent_of_their_mean_size": 2.1}}}]}